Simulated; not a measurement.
{"formula": "AgCoIO6", "space_group": "C2", "property": "effective masses", "method": {"name": "r²SCAN without spin–orbit coupling or phonons, as the bare bands' conductivity masses, averaged over each edge's carriers at 300 K", "program": "The DFT code and BoltzTraP2 26.3.1", "known_error": "We have no test on magnets or on bands as narrow as its holes', whose masses depend strongly on the functional, and whose real carriers often hop as small polarons."}, "notes": ["A carrier's mass is the harmonic mean over directions.", "The distance to the next band is the least at one k-point, among the states within 0.1 eV of the edge.", "The moments are held in their order, which a real crystal may have lost at 300 K. Another order, even of nearly the same energy, can halve or double a heavy mass.", "The magnetic cell is 4 times as large as the crystal's primitive cell. That folds the bands, so the next band can be the same one, brought from another wavevector.", "The remaining notes are on the crystal's structure and ground state.", "r²SCAN can choose the wrong magnetic order, or give one to a crystal that really has none."], "caution": "Some of these results are doubtful; see the notes after them.", "values": {"electron_mass_mₑ": 2.3, "electron_masses_by_direction_mₑ": {"at 7° from the normal to the ab plane": 1.6, "along b": 1.6, "at 7° from a": 18}, "electron_density_of_states_mass_mₑ": 2.9, "effective_density_of_conduction_states_at_300_K_per_cm3": 1.3e+20, "distance_to_the_next_conduction_band_of_its_spin_eV": 0.11, "hole_mass_mₑ": 5.4, "hole_masses_by_direction_mₑ": {"at 8° from c": 3.7, "along b": 5.5, "at 8° from the normal to the bc plane": 9.6}, "hole_density_of_states_mass_mₑ": 5.8, "effective_density_of_valence_states_at_300_K_per_cm3": 3.5e+20, "distance_to_the_next_valence_band_of_its_spin_eV": 0.0}, "structure": {"cell": {"a": 5.035, "b": 8.551, "c": 4.919, "beta": 95.67}, "sites": [["Ag", "2a", 0, 0, 0], ["Co", "2b", 0, 0.3348, 0.5], ["I", "2b", 0, 0.6667, 0.5], ["O", "4c", 0.1099, 0.5001, 0.2872], ["O", "4c", 0.167, 0.189, 0.2813], ["O", "4c", 0.1712, 0.8163, 0.2853]], "relaxed_in": "r²SCAN", "starting_structure": "a calculated one from the Alexandria database"}, "ground_state": {"method": "r²SCAN", "program": "dft", "energy_above_hull_meV_per_atom": 9, "magnetic_order": "antiferromagnetic"}, "notes_on_the_results": {"notes": ["HSE06 puts a band edge in another valley, so the masses may differ from these.", "The gap of these bands, 0.10 eV, is well under HSE06's, 1.40, so their edges may be other states than the real ones, or have other shapes.", "The remaining notes are on the crystal's structure and ground state.", "The crystal's relaxation began in space group P312 with 9 atoms in the primitive cell, and didn't keep that symmetry.", "The ground state's band edges weren't searched for again with spin–orbit coupling, so its gap with that may be too wide.", "Without a U, the gap in r²SCAN of a compound with moments on an open d shell can be several times too narrow."]}, "run_times": {"this_property": ["r²SCAN single point with band energies, 8 runs (36 atoms, 360 k-points, spin-polarised): from 3.3 min to 14 min (both of those: bands at 160 k-points) on 16 vCPUs, summing to 56 min.", "BoltzTraP2, band interpolation and Boltzmann transport (36 atoms, 22 bands, 539 irreducible k-points): 7 s on 4 vCPUs (AMD EPYC).", "Together these used 15 vCPU-hours."]}}